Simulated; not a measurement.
{"formula": "BaMgTe2", "space_group": "Pnma", "property": "point defect", "of": {"defect": "Ba on Mg's site"}, "method": {"name": "HSE06 supercell at one k-point, with the atoms held where r²SCAN+rVV10 left them after a search in PBEsol, and corrected for its size", "program": "VASP 6.6.1, with our DFT code for the band gap and the permittivities, and pydefect 0.10.1 for the correction"}, "notes": ["Charges from +2 to −2 were calculated, in a supercell of 64 atoms whose images lie 12.2 Å apart. There, at one mean-value k-point, away from Γ, VASP relaxed 15 defect structures with PBEsol, and then, with r²SCAN+rVV10, the best at each charge that the defect held. A relaxation stops, often at its first step in the second functional, once it is predicted to gain under 4 meV more in the first or 8 meV in the second, and that gain is counted. One that runs out of steps may have up to 50 meV left. The size correction (after Kumagai and Oba) uses a static permittivity of 11 to 25 by axis.", "An electron that might trap itself beside it wasn't sought.", "The remaining notes are on the crystal's structure and ground state.", "The gap in r²SCAN+rVV10 is typically 20 to 30% too narrow, by our tests.", "With spin–orbit coupling a gap in r²SCAN+rVV10 is usually too narrow, so it needn't be nearer the real one than the gap without."], "caution": "Some of these results are doubtful; see the notes after them.", "values": {"stable_charges": null, "transition_levels": null}, "structure": {"cell": {"a": 8.009, "b": 4.632, "c": 14.987}, "sites": [["Ba", "4c", 0.1248, 0.25, 0.1408], ["Mg", "4c", 0.4112, 0.25, 0.8927], ["Te", "4c", 0.1259, 0.25, 0.7535], ["Te", "4c", 0.2201, 0.25, 0.4765]], "relaxed_in": "r²SCAN+rVV10", "starting_structure": "a calculated one from the Alexandria database"}, "ground_state": {"method": "r²SCAN+rVV10", "program": "our DFT code", "energy_above_hull_meV_per_atom": 37, "magnetic_order": "none"}, "notes_on_the_results": {"notes": ["VASP then ran HSE06 on two of the defect's structures and on the perfect cell, with the atoms held. Those are the states that were stable in r²SCAN or might become so, and the hybrid hasn't tested any other charge. The valence-band top is the perfect cell's highest level, moved by r²SCAN's step from its k-point to the true top, and the gap of 1.9 eV is HSE06's by our DFT code. These values leave out spin–orbit coupling, which narrows the ground state's gap by 0.12 eV.", "Its levels in HSE06 aren't settled, since the study in r²SCAN, with self-interaction taken out, traps a hole on it, and the hybrid binds it less than that study does, and by under 0.6 eV if at all, on a structure from that study.", "Counting from the valence-band top, the study from r²SCAN+rVV10's energies, in the same gap, has (+1/0) at 0.34 eV. That study's energy at a charge of +1 isn't plain r²SCAN's, whose self-interaction tends to spread a carrier. The trapped hole's energy is taken from its orbital, as calculated in the same structure without that carrier. Not all of that study's levels are settled.", "These further numbers aren't settled. By HSE06's own states, at +1 and 0, (+1/0) lies 0.15 eV above the valence-band top. The energy of so spread a hole depends on the cell. At its one k-point, the perfect crystal's highest filled level lies 0.03 eV below the valence-band top, and the hole gains up to 0.06 eV by exchange with itself."], "on_the_method": {"known_error": "This sort of defect wasn't checked systematically, but donors' levels deeper than 0.1 eV were 0.3 eV from measured ones on average, and anion vacancies' 0.5 eV."}}, "run_times": {"this_property": ["Our DFT code, r²SCAN single point, 2 runs (16 atoms): 25 s (24 k-points) and 34 s (72 k-points) on 4 vCPUs (Intel Xeon).", "Our DFT code, r²SCAN single point with band energies (16 atoms, 24 k-points, bands at 86 k-points): 40 s on 4 vCPUs (Intel Xeon 6975P-C).", "Our DFT code, r²SCAN single point with band energies (16 atoms, 24 k-points, bands at 7 k-points): 5 s on 16 vCPUs (AMD EPYC).", "Our DFT code, HSE06 single point (16 atoms, 30 k-points): 90 s on 32 vCPUs (AMD EPYC).", "Our DFT code, r²SCAN single point with band energies (16 atoms, 32 k-points, bands at 4 k-points): 21 s on 4 vCPUs (AMD EPYC).", "Our DFT code, r²SCAN DFPT Γ-point phonons, permittivity and Born charges with their ground state (16 atoms, 30 k-points, further k-points of its own for the field's response): 86 s on 16 vCPUs (AMD EPYC).", "pydefect, finite-size charge corrections, 17 runs: 2 to 8 s each on 4 vCPUs, summing to 54 s.", "Its runs, timed or not, include those on the perfect crystal, and the semilocal search for the defect's structures."]}}